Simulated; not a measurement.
{"formula": "Ag5Zn2Al4", "space_group": "C2/m", "property": "orbital make-up of the electronic states", "method": {"name": "r²SCAN, with Löwdin's projections of the states", "program": "our DFT code", "known_error": "In our tests on 61 crystals, our DFT code and VASP agreed within 0.05 eV on a centre and 1 point on a share nine times in ten, but another choice of orbitals often changes a share by 10 to 60% of itself, and typically moves a centre by 0.1 eV, or by 0.3 for an early metal's d and 0.7 for a metal's p."}, "notes": ["Our DFT code projects the states on free atoms' orbitals, made orthogonal by Löwdin's method, and our own script averages over energy, so counts and shares are approximate.", "A shell's centre is the mean energy of the middle 80% of its filled states, over all its element's atoms, and its marks are the means around their 10% and 90% points. Its count includes its share of the bonds, so a formally empty shell has one too.", "In our tests against measurement (in arXiv:1505.05245 and arXiv:2007.11150), r²SCAN put the d states of Zn and Cd 1.6 to 3.2 eV too high.", "Energies are from the Fermi level, and states are counted down to −12 eV, or −17 for Zn 3d and Al 3p. A shell may have gaps between its marks, so its centre is a mean and needn't be a level. Weight in a distant band can pull a mark far out, and the centre too.", "Densities of states are of both spins, and are converged to about 5%, except beside narrow peaks and in dips. Those at the Fermi level are averaged over about 0.1 eV, so beside a steep edge they take in its tail."], "caution": "Some of these results are doubtful; see the notes after them.", "structure": {"cell": {"a": 18.57, "b": 2.998, "c": 6.551, "beta": 94.18}, "sites": [["Ag", "2a", 0, 0, 0], ["Ag", "4i", 0.3175, 0, 0.5192], ["Ag", "4i", 0.3658, 0, 0.9714], ["Zn", "4i", 0.0832, 0, 0.6768], ["Al", "4i", 0.2279, 0, 0.8251], ["Al", "4i", 0.4568, 0, 0.6662]], "relaxed_in": "r²SCAN", "starting_structure": "a calculated one from the Alexandria database"}, "values": {"filled_shells": {"Ag 4d": {"electrons_per_atom": 9.8, "centre_eV": -5.53, "lower_mark_eV": -6.7, "upper_mark_eV": -4.3}, "Zn 3d": {"electrons_per_atom": 10.0, "centre_eV": -8.0, "lower_mark_eV": -8.3, "upper_mark_eV": -7.3}, "Al 3p": {"electrons_per_atom": 2.6, "centre_eV": -3.84, "lower_mark_eV": -7.9, "upper_mark_eV": -0.7}}, "states_at_the_fermi_level_per_eV_per_atom": 0.27, "mean_states_per_eV_per_atom_in_ranges_from_the_fermi_level": {"−1.5 to 0 eV": 0.29, "−0.3 to 0 eV": 0.28, "0 to 0.3 eV": 0.26, "0 to 1.5 eV": 0.26}, "shares_at_the_fermi_level_percent": {"Al 3p": 50, "Ag 4d": 8, "Zn 3d": 1, "the rest": 41}, "states_at_the_fermi_level_per_eV_per_atom_of_its_element": {"Ag 4d": 0.05, "Zn 3d": 0.009, "Al 3p": 0.37}}, "ground_state": {"method": "r²SCAN", "program": "our DFT code", "energy_above_hull_meV_per_atom": 36, "magnetic_order": "none"}, "notes_on_the_results": {"notes": ["Within 1.5 eV of the Fermi level the density of states, per eV and atom and averaged over about 0.1 eV, is highest (0.33) at −1.15 eV. Within 1.5 eV of the Fermi level it is lowest (0.22) at +0.70 eV.", "The rest of the states lies in shells that aren't named, such as most elements' outer s, or in no orbital, as between the atoms. At the Fermi level it is so large that the named shells are a poor description. Most metals' empty p shells aren't projected on, so their neighbours' counts and shares take in part of that weight."]}, "run_times": {"this_property": ["Our DFT code, r²SCAN single point with density of states (11 atoms, 864 k-points, 4,840-point k-mesh for the density of states): 84 s on 16 vCPUs (AMD EPYC)."]}}